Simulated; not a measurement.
{"formula": "LiCr3Cl8", "space_group": "R-3m", "property": "one free layer's structure and bands, and the energy to peel it off the crystal", "method": {"name": "r²SCAN+U+rVV10 (U = 1 eV on Cr)", "program": "dft", "known_error": "Layers with moments or a Hubbard U are all but untested against measurement, and in our tests of r²SCAN+rVV10 on others its exfoliation energies lay within the wide scatter of measurements for three crystals and 35% under the one measurement for a fourth, and of gapless layers only graphene has been compared, whose work function it put 0.3 eV too low."}, "notes": ["The layer's gap and levels depend on the Hubbard U, and on the program: in our tests on three such layers, two programs' gaps differed by 0.03 to 0.5 eV.", "The layer's values leave out spin–orbit coupling.", "The free layer keeps the order of spins that it has within the crystal, and no other was tried.", "The shortest contact between the crystal's layers is Cl–Cl.", "The layer was relaxed with about 14 Å of vacuum between its images, keeping its symmetry, and wasn't tested for distortions or unstable vibrations. Its cell is converged to about 0.3% by its stress, with any steps made between relaxations in fixed cells.", "The space group and the ground state are the bulk crystal's, as are the sizes of the errors in the later notes, though their warnings about the method hold for the layer too.", "The remaining notes are on the crystal's structure and ground state.", "r²SCAN+U+rVV10 can choose the wrong magnetic order, or give one to a crystal that really has none."], "caution": "The crystal's structure or ground state is in some doubt; see the notes after the results.", "structure": {"free_layer": {"layer_group_in_its_standard_setting": "p-3m1", "cell": {"a": 7.146, "b": 7.146, "gamma": 120.0}, "columns": ["element", "x", "y", "height_Å", "moment_within_its_sphere_μB"], "atoms": [["Li", 0.0, 0.0, 0.0, 0.01], ["Cr", 0.0, 0.5, 0.0, 3.27], ["Cr", 0.5, 0.0, 0.0, 3.27], ["Cr", 0.5, 0.5, 0.0, 3.27], ["Cl", 0.3333, 0.6667, -1.504, 0.02], ["Cl", 0.3475, 0.1737, -1.312, -0.03], ["Cl", 0.8263, 0.1737, -1.312, -0.03], ["Cl", 0.8263, 0.6525, -1.312, -0.03], ["Cl", 0.1737, 0.3475, 1.312, -0.03], ["Cl", 0.1737, 0.8263, 1.312, -0.03], ["Cl", 0.6525, 0.8263, 1.312, -0.03], ["Cl", 0.6667, 0.3333, 1.504, 0.02]], "relaxed_in": "r²SCAN+U+rVV10 (U = 1 eV on Cr)"}, "bulk_crystal": {"cell": {"a": 7.146, "c": 17.271}, "sites": [["Li", "3a", 0, 0, 0], ["Cr", "9e", 0.5, 0, 0], ["Cl", "6c", 0, 0, 0.2462], ["Cl", "18h", 0.1596, 0.8404, 0.591]], "relaxed_in": "r²SCAN+U+rVV10 (U = 1 eV on Cr)", "starting_structure": "a calculated one from the Alexandria database"}}, "values": {"exfoliation_energy_meV_per_Å2": 13.1, "exfoliation_energy_meV_per_atom": 48, "layer_band_gap_eV": 0.0, "layer_states_at_fermi_level_per_eV_per_atom": 0.77, "layer_gap_of_one_spin_eV": 5.24, "layer_work_function_eV": 5.58, "layer_magnetic_order": "ferromagnetic", "layer_net_moment_μB_per_formula_unit": 11.0, "layer_thickness_between_outermost_nuclei_Å": 3.01, "layer_strain_when_freed_percent": 0.0, "layer_spacing_in_the_crystal_Å": 5.76, "shortest_contact_between_layers_Å": 3.65}, "ground_state": {"method": "r²SCAN+U+rVV10", "program": "dft", "energy_above_hull_meV_per_atom": 25, "magnetic_order": "ferromagnetic", "kind_of_order_is_decided_in_this_method": false}, "notes_on_the_results": {"notes": ["The layer is a half-metal, whose Fermi level lies in the gap of one spin.", "Its electrons with a Hubbard U keep the orbitals that they fill in the crystal.", "The remaining notes are on the crystal's structure and ground state.", "The magnetic order is undecided, since the lowest states are too close to rank with confidence.", "The ground state's Fermi level lies about 0.3 eV below a gap of about 0.5 eV, with 1 hole between them for every 12 atoms.", "The crystal comes out as a metal with its U, which suits insulators: a U favours moments, and an order of charges or orbitals that would open a gap can be missed."]}, "run_times": {"this_property": ["r²SCAN+U+rVV10 single point, 9 runs (12 atoms, spin-polarised): from 15 s to 4.1 min (both of those: 768 k-points) on 16 vCPUs, summing to 12 min.", "r²SCAN+U+rVV10 relaxation in a fixed cell, 2 runs (12 atoms, 64 k-points, spin-polarised, cell with vacuum): 57 s (4 steps) and 1.8 min (3 steps) on 16 vCPUs (Intel Xeon).", "r²SCAN+U+rVV10 single point with band energies, 2 runs (12 atoms, 64 k-points, bands at 54 k-points, spin-polarised, cell with vacuum): 1.9 to 2.6 min each on 16 vCPUs (Intel Xeon).", "Together these used 5.1 vCPU-hours."]}}